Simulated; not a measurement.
{"material": "amorphous La₂Si₂O₇", "defect": "Ca in place of La", "method": "These results are calculated by density functional theory, in the hybrid HSE06 unless a key names another functional. The film is modelled by 6 periodic cells, with no surface, which were chosen from 8 for a low energy, a wide gap and few dangling bonds. First the learned potential PET-MAD-S 1.6 quenched them from the melt at about 70 K/ps, with springs to keep hot anions from pairing. r²SCAN then aged each by keeping whichever of over 100 local disturbances lowered it, and r²SCAN+rVV10 relaxed it to zero stress. Plain r²SCAN then relaxed its atoms once more. Each site is a random La atom of a cell. The film only relaxes about the defect, and isn't melted or annealed with it, so an impurity that was there during growth may be bonded otherwise. Our plane-wave PAW DFT code relaxed each charge at fixed volume and spin, first in r²SCAN (500 eV) from distorted starts and from the neighbouring charges' structures, and then in HSE06 (450 eV) from the best of those, at Γ. Spin–orbit coupling and zero-point motion are left out. Charged cells have Kumagai and Oba's correction, and vertical levels that of Gake et al., both in our own code, with the film's dielectric constants from perturbation theory in r²SCAN, at Γ in one to three of its cells.", "known_error": "In our tests, mostly on vacancies, H and main-group guests in oxides and nitrides, a site's thermodynamic level in HSE06 moved by 0.05 eV in VASP at the same structures (root mean square), by 0.2 in a cell four times as large, and by 0.2 with 60% more starts, which moved a mean of six sites by 0.1. Most hardly moved, and a few by 1 eV or more. Those starts moved HSE06's vertical levels by 0.4 eV, and formation energies in both HSE06 and r²SCAN by 0.2, apart from two sites in Si₃N₄. Where we compared them, HSE06's gaps of such cells lay from about 1.5 eV under measured ones (SiO₂ and AlN) to about 1 over (Nb₂O₅), so whether a level near an edge is in a real film's gap isn't settled.", "check_against_measurements": "In HSE06, eleven vertical levels in amorphous oxides were 0.9 eV from measured absorption, photoemission and detrapping energies (root mean square), which misses our bar of 0.6, though an absorption also has the attraction that these leave out. The error in a change was 1.2 eV, against 2.1 for predicting none. HSE06's thermodynamic levels in two silicate glasses failed against redox potentials in melts: under 80% of pairs were in order, and changes were worse than predicting none. A melt compensates each charge and these cells don't, and the errors follow the defect's charge, by about 1 eV for each unit.", "definitions": "A level is the Fermi level at which two relaxed charges are equal in energy, whatever barrier lies between them. A vertical level keeps the atoms of its first charge, and has no attraction between electron and hole. Each method's edges are its own highest filled and lowest empty levels of the same cell with nothing added. They can be tail states, and they and the film's own traps can lie on the miscoordinated atoms that a fast quench leaves. U is the level at which a charge gains an electron less that at which it loses one. It is given only at sites where every carrier is on or beside the defect, and the spin on the Ca changes in both steps with no bond between anions made or broken, so its mean needn't be the difference of the mean levels. A carrier counts as spread if under about half of it lies in a sphere of 15 atoms' volume. So small a cell can't hold a shallow, hydrogen-like state. A state with no unpaired electron is spin-restricted. Each method has its own state of each charge, which is the lowest that it found, except that one with a spread carrier has to be 0.7 eV lower to count, and one with a carrier trapped elsewhere 0.5 eV. Charges that weren't tried can be lower, as the film itself can trap further carriers. A bond is any contact within 0.45 Å of the covalent radii's sum that no third atom bridges at over 80°. Formation energies have the Fermi level at the method's own valence edge, and exchange atoms with fcc Ca and double hcp La. They leave out what the glass itself gained, where undoing the defect shows a gain. If the Ca held all the change, its formal valence would be the charge plus 3. An atom's spin or share is that in its Voronoi cell.", "charges_tried": ["0", "−1"], "site": "5 of 6", "place_angstrom": [8.87, 5.41, 3.88], "bonds_of_the_La_that_was_there_in_r2scan": "O at 2.25, O at 2.45, O at 2.46, O at 2.56, O at 2.57, O at 2.57, O at 2.65 Å", "the_host_cells_atoms_by_number_of_bonds_in_r2scan": {"La": {"7": 4, "8": 13, "9": 3}, "O": {"2": 2, "3": 37, "4": 31}, "Si": {"4": 20}}, "structure_before_relaxing_made_from_the_r2scan_host": {"lattice_angstrom": [[11.786, 0.058, 0.11], [0.051, 11.281, -0.24], [0.107, -0.241, 11.636]], "positions_angstrom": {"La1": [4.78, 4.21, 3.66], "La2": [4.64, 8.33, 8.77], "La3": [4.33, 10.48, 3.99], "La4": [0.31, 7.92, 4.21], "La5": [5.18, 3.74, 9.41], "La6": [7.48, 11.22, 8.01], "La7": [5.59, -0.11, 11.48], "La8": [0.71, 4.44, 2.29], "La9": [8.58, 6.7, 8.09], "La10": [9.68, 0.58, 11.57], "La11": [11.52, 8.8, 8.54], "La12": [2.45, 5.19, 6.98], "La13": [11.77, 4.0, 9.86], "La14": [10.41, 7.96, 0.88], "La15": [6.3, 6.34, 0.72], "La16": [2.99, 0.35, 8.51], "La17": [12.07, 11.17, 2.31], "La18": [8.49, 3.2, 6.7], "La19": [7.99, 10.57, 2.6], "O20": [4.79, 10.36, 1.65], "O21": [6.49, 4.02, 1.76], "O22": [2.78, 7.4, 10.29], "O23": [6.23, 8.9, 3.96], "O24": [8.56, 5.87, 1.37], "O25": [8.06, 9.65, 6.59], "O26": [0.55, 6.13, 5.84], "O27": [2.44, 9.76, 0.33], "O28": [11.92, 0.78, 7.49], "O29": [6.97, 8.13, 9.32], "O30": [4.5, 5.45, 10.89], "O31": [4.48, 1.74, 5.13], "O32": [2.77, 1.44, 0.52], "O33": [9.53, 3.14, 4.54], "O34": [11.97, 8.89, 2.26], "O35": [10.41, 8.49, 6.34], "O36": [2.8, 3.29, 2.46], "O37": [3.59, 2.59, 7.53], "O38": [2.21, 9.66, 9.34], "O39": [0.2, 4.15, 7.41], "O40": [1.77, 1.69, 9.85], "O41": [11.02, 6.5, 8.27], "O42": [6.56, 6.21, 3.85], "O43": [0.2, 0.73, 0.2], "O44": [4.75, 5.94, 8.18], "O45": [3.5, 8.15, 1.96], "O46": [9.35, 1.18, 7.39], "O47": [9.44, 8.17, 9.94], "O48": [12.16, 8.43, 10.85], "O49": [7.64, 8.42, 0.37], "O50": [4.57, 5.13, 5.78], "O51": [6.71, 3.13, 4.75], "O52": [9.6, 1.11, 2.65], "O53": [2.24, 4.91, 9.64], "O54": [4.41, 5.82, 2.05], "O55": [9.76, 5.34, 6.28], "O56": [11.77, 2.39, 3.24], "O57": [9.77, 10.25, 0.97], "O58": [2.67, 7.62, 7.2], "O59": [8.24, 7.52, 5.2], "O60": [10.84, 5.45, 0.23], "O61": [4.05, 9.81, 6.74], "O62": [7.81, 10.37, 10.43], "O63": [10.66, 1.94, 9.59], "O64": [0.79, 3.28, 0.23], "O65": [5.9, 7.36, 6.23], "O66": [2.18, 6.11, 0.66], "O67": [10.77, 6.39, 3.15], "O68": [6.58, 1.52, 6.77], "O69": [6.47, 0.42, 4.32], "O70": [4.89, 1.89, 2.09], "O71": [7.13, 4.95, 10.31], "O72": [6.96, 5.07, 7.14], "O73": [2.68, 8.84, 4.7], "O74": [7.47, 2.58, 9.24], "O75": [2.68, 0.6, 3.01], "O76": [1.42, 9.88, 6.72], "O77": [2.5, 3.5, 5.28], "O78": [9.9, 3.74, 2.1], "O79": [10.26, 10.76, 8.91], "O80": [7.21, 1.38, 1.05], "O81": [5.1, -0.34, 9.29], "O82": [2.03, 6.26, 3.23], "O83": [5.51, 2.39, 11.3], "O84": [0.24, 10.82, 4.57], "O85": [9.04, 3.42, 11.34], "O86": [2.29, 0.83, 6.03], "O87": [9.29, 4.47, 8.9], "O88": [9.38, 9.58, 4.1], "O89": [4.91, 8.66, 11.22], "Si90": [6.12, 2.6, 1.15], "Si91": [6.63, 7.56, 4.73], "Si92": [2.94, 5.83, 10.77], "Si93": [0.93, 11.26, 5.9], "Si94": [3.02, 6.6, 2.03], "Si95": [10.56, 0.88, 8.4], "Si96": [10.17, 2.49, 3.23], "Si97": [5.58, 5.83, 6.78], "Si98": [6.15, 1.7, 5.23], "Si99": [3.16, 2.26, 5.98], "Si100": [2.76, 8.93, 6.3], "Si101": [3.22, 1.8, 2.07], "Si102": [3.91, 9.25, 0.87], "Si103": [1.92, 8.78, 10.65], "Si104": [1.44, 1.59, 11.42], "Si105": [9.08, 8.95, 5.56], "Si106": [8.24, 3.81, 9.94], "Si107": [8.0, 8.72, 10.49], "Si108": [11.24, 5.53, 6.93], "Si109": [9.53, 4.71, 0.82], "Ca110": [8.87, 5.41, 3.88]}}, "gap_in_hse06_ev": 5.53, "gap_in_r2scan_ev": 4.51, "levels": [{"charges": "0/−1", "above_valence_edge_in_hse06_ev": 1.07, "below_conduction_edge_in_hse06_ev": 4.46, "above_valence_edge_in_r2scan_ev": 0.54, "notes_on_hse06": ["Here the spin changes on the atoms beside the Ca, and hardly on the Ca itself."]}], "vertical_levels": [{"from_charge": "0", "to_charge": "−1", "above_valence_edge_in_hse06_ev": 2.97, "below_conduction_edge_in_hse06_ev": 2.56}], "states_in_hse06": [{"charge": "0", "unpaired_electrons": 1, "carriers": "on or beside the defect", "lowest_of_the_charges_tried_at_fermi_levels": "below 1.07 eV", "formation_energy_in_r2scan_ev": 3.4, "bonds_of_the_added_Ca": "O at 2.31, O at 2.33, O at 2.38, O at 2.47, O at 2.51, O at 2.53, O at 2.64 Å", "atoms_with_most_spin": [{"atom": "O67", "spin": 0.9, "from_the_added_atom_angstrom": 2.3, "bonds": "Ca at 2.31, La at 2.46, La at 2.57 Å"}], "other_minima": [{"uncorrected_energy_over_this_in_hse06_ev": -0.34, "unpaired_electrons": 1, "carriers": "some trapped elsewhere in the film"}, {"uncorrected_energy_over_this_in_hse06_ev": 0.79, "unpaired_electrons": 1}, {"uncorrected_energy_over_this_in_hse06_ev": 1.06, "unpaired_electrons": 1, "carriers": "some trapped elsewhere in the film"}], "unpaired_electrons_tried_in_either_method": [1], "starts": {"HSE06": 5, "r²SCAN": 10}, "largest_force_ev_per_angstrom": 0.014, "relaxed_positions_of_atoms_that_moved_over_0.15_angstrom": {"La4": [0.55, 7.9, 4.17], "La5": [5.3, 3.85, 9.37], "La6": [7.5, 10.97, 7.95], "La8": [0.82, 4.29, 2.33], "La9": [8.44, 6.68, 8.14], "La11": [11.39, 8.88, 8.37], "La14": [10.31, 8.05, 0.65], "La15": [6.41, 6.29, 0.83], "O24": [8.7, 5.96, 1.49], "O25": [8.48, 9.1, 7.02], "O26": [0.41, 6.01, 5.65], "O27": [2.28, 9.67, 0.38], "O28": [11.75, 0.81, 7.4], "O34": [11.69, 8.82, 2.3], "O35": [10.75, 8.61, 5.94], "O38": [2.38, 9.7, 9.38], "O39": [0.16, 4.31, 7.49], "O41": [10.86, 6.69, 8.04], "O42": [6.69, 6.13, 3.79], "O44": [4.67, 6.06, 8.07], "O46": [9.19, 1.16, 7.48], "O48": [12.1, 8.52, 10.67], "O50": [4.53, 5.27, 5.67], "O51": [6.64, 3.05, 4.89], "O55": [9.62, 5.29, 6.29], "O58": [2.44, 7.65, 7.18], "O59": [8.45, 7.64, 4.86], "O65": [6.24, 7.25, 6.2], "O67": [10.98, 6.11, 3.38], "O68": [6.52, 1.32, 6.82], "O71": [7.22, 5.09, 10.35], "O72": [6.78, 4.91, 7.29], "O74": [7.5, 2.74, 9.27], "O86": [2.24, 0.94, 6.14], "O87": [9.39, 4.56, 8.99], "O88": [9.08, 10.15, 4.53], "O89": [4.79, 8.77, 11.16], "Si91": [6.8, 7.51, 4.62], "Si108": [11.12, 5.57, 6.86]}}, {"charge": "−1", "unpaired_electrons": 0, "lowest_of_the_charges_tried_at_fermi_levels": "above 1.07 eV", "formation_energy_in_r2scan_ev": 3.94, "correction_included_in_hse06_ev": 0.22, "bonds_of_the_added_Ca": "O at 2.30, O at 2.35, O at 2.43, O at 2.51, O at 2.56, O at 2.56, O at 2.60 Å", "unpaired_electrons_tried_in_either_method": [0], "starts": {"HSE06": 1, "r²SCAN": 10}, "largest_force_ev_per_angstrom": 0.018, "relaxed_positions_of_atoms_that_moved_over_0.15_angstrom": {"La4": [0.49, 7.74, 4.06], "La6": [7.69, 10.88, 7.86], "La9": [8.45, 6.53, 8.32], "La10": [9.6, 0.49, 11.75], "La11": [11.35, 8.79, 8.4], "La12": [2.42, 5.31, 6.88], "La16": [3.12, 0.36, 8.57], "La17": [12.3, 11.34, 2.5], "La19": [8.25, 10.57, 3.04], "O20": [4.61, 10.41, 1.61], "O25": [8.79, 8.76, 7.34], "O26": [0.43, 5.96, 5.67], "O27": [2.23, 9.67, 0.38], "O28": [11.81, 1.01, 7.63], "O30": [4.57, 5.56, 10.8], "O31": [4.46, 1.48, 5.32], "O32": [2.69, 1.36, 0.65], "O34": [11.66, 9.15, 2.44], "O35": [10.88, 8.68, 5.9], "O37": [3.77, 2.66, 7.63], "O40": [1.75, 1.51, 9.92], "O41": [10.9, 6.57, 8.11], "O42": [6.88, 6.13, 3.86], "O43": [0.13, 0.72, 0.35], "O44": [4.67, 6.13, 8.02], "O46": [9.24, 1.28, 7.64], "O47": [9.36, 8.02, 10.12], "O48": [12.08, 8.48, 10.73], "O49": [7.37, 8.42, 0.36], "O50": [4.57, 5.5, 5.58], "O51": [6.57, 3.02, 4.89], "O54": [4.57, 5.9, 2.07], "O57": [9.42, 10.12, 1.1], "O58": [2.28, 7.71, 7.09], "O59": [8.59, 7.81, 4.8], "O63": [10.62, 1.9, 9.86], "O65": [6.42, 7.28, 6.24], "O67": [11.04, 6.37, 2.87], "O68": [6.71, 1.19, 6.71], "O69": [6.38, 0.4, 4.16], "O71": [7.27, 5.07, 10.21], "O72": [6.74, 4.87, 7.26], "O73": [2.54, 9.06, 4.71], "O75": [2.76, 0.68, 3.15], "O76": [1.36, 10.13, 6.82], "O77": [2.78, 3.57, 5.33], "O81": [5.23, -0.43, 9.25], "O82": [2.2, 6.17, 3.22], "O84": [0.15, 11.27, 4.68], "O86": [2.21, 1.06, 6.28], "O87": [9.39, 4.33, 8.91], "O88": [8.79, 10.36, 5.29], "O89": [4.73, 8.77, 11.16], "Si91": [6.93, 7.52, 4.65], "Si93": [0.84, 11.52, 6.05], "Si95": [10.49, 0.95, 8.58], "Si98": [6.12, 1.54, 5.27], "Si99": [3.28, 2.3, 6.11], "Si100": [2.57, 9.08, 6.32], "Si102": [3.76, 9.29, 0.84], "Si105": [9.31, 8.93, 5.81], "Ca110": [9.14, 5.5, 3.83]}}]}